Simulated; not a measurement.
{"formula": "MnRh4Al3", "space_group": "I4/mmm", "property": "electric field gradients and quadrupole couplings", "method": {"name": "r²SCAN", "program": "dft", "known_error": "In our tests on 74 crystals, none a known magnet or with a U, 83 quadrupole couplings lay typically 10% from the measured ones, but small ones can be far off, and in four salts with nearly degenerate d orbitals Fe's Mössbauer splittings were mostly 1.6 to 3 times too large."}, "notes": ["The gradients are for atoms at rest. Vzz is the tensor's principal value of largest size. A coupling is the size of eQVzz/h, for the isotope's tabulated quadrupole moment Q (Stone, IAEA, INDC(NDS)-0833, 2021). A site's number counts its element's sites in the structure's order.", "The gradients are those of the magnetic state, whose order, uneven filling of the orbitals or slight distortion can give a site a gradient or an asymmetry that the structure's symmetry forbids. Where it makes a site's atoms differ, the largest is given. An NQR line leaves out the hyperfine field of that order, which would split it.", "The remaining notes are on the crystal's structure and ground state.", "r²SCAN can give a metal moments that are too large, or that the real one lacks, and can choose the wrong order."], "caution": "Some of these results are doubtful; see the notes after them.", "structure": {"cell": {"a": 4.226, "c": 12.001}, "sites": [["Mn", "2a", 0, 0, 0], ["Rh", "8g", 0, 0.5, 0.1276], ["Al", "2b", 0, 0, 0.5], ["Al", "4e", 0, 0, 0.2489]], "relaxed_in": "r²SCAN", "starting_structure": "a guess, made by putting other elements into another crystal's structure, and relaxing or resizing it with learned potentials"}, "values": {"sites": {"Mn": {"Vzz_1e21_V_per_m2": -0.09, "asymmetry": 0.0, "isotope": "55Mn", "quadrupole_coupling_size_MHz": 0.725, "highest_NQR_line_MHz": 0.218}, "Rh": {"Vzz_1e21_V_per_m2": -1.19, "asymmetry": 0.61}, "Al1": {"Vzz_1e21_V_per_m2": 0.5, "asymmetry": 0.0, "Vzz_axis": "along c", "isotope": "27Al", "quadrupole_coupling_size_MHz": 1.79, "highest_NQR_line_MHz": 0.536}, "Al2": {"Vzz_1e21_V_per_m2": -0.23, "asymmetry": 0.0, "Vzz_axis": "along c", "isotope": "27Al", "quadrupole_coupling_size_MHz": 0.818, "highest_NQR_line_MHz": 0.245}}}, "ground_state": {"method": "r²SCAN", "program": "dft", "energy_above_hull_meV_per_atom": 0, "magnetic_order": "ferromagnetic"}, "notes_on_the_results": {"notes": ["By Löwdin's projections, Al1's p orbital along the axis of Vzz holds 0.69 electrons, and the two across it 0.80 each on average; Al2's p orbital along the axis of Vzz holds 0.78 electrons, and the two across it 0.72 each on average. These counts move charge from anions to cations, so they compare only between sites with like neighbours, and to about 0.03 electron. In our tests an imbalance of under 0.2 electron followed the gradient poorly.", "At Mn and Rh, a coarser mesh of k-points may change the gradient by up to a quarter, or by 0.04 × 10²¹ V/m² where it is small."]}, "run_times": {"this_property": ["r²SCAN single point with electric field gradients, 2 runs (8 atoms, spin-polarised): 21 s (1,728 k-points) and 45 s (4,000 k-points) on 16 vCPUs (AMD EPYC).", "r²SCAN single point (8 atoms, 784 k-points, spin-polarised): 43 s on 4 vCPUs (AMD EPYC).", "Together these used 20 vCPU-minutes."]}}